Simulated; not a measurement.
{"formula": "Te", "space_group": "C2/m", "property": "Raman spectrum", "method": {"name": "harmonic modes at Γ, from force constants by displacements in r²SCAN+rVV10", "program": "The DFT code, with our own scripts for the modes and their symmetries", "known_error": "In our tests on 8 metals, half of 23 measured Raman lines were met within 2.1%, but three were 13 to 15% off; none of those crystals had an imaginary mode at Γ."}, "notes": ["The lines' areas aren't calculated.", "A negative frequency is an imaginary one.", "The k-points can move a metal's low modes far: in our tests a denser mesh raised one by half in one metal, and made a large imaginary one real in another.", "The values leave out spin–orbit coupling."], "caution": "Some of these results are doubtful; see the notes after them.", "values": {"lines_allowed_by_symmetry": 3, "strongest_line_cm-1": null, "strongest_line_percent_of_area": null, "strongest_line_efficiency_1e-9_per_cm_per_sr": null, "total_efficiency_1e-9_per_cm_per_sr": null, "lines": [{"frequency_cm-1": -103, "symmetry": "Bg"}, {"frequency_cm-1": 89, "symmetry": "Ag"}, {"frequency_cm-1": 120, "symmetry": "Ag"}], "optical_modes_by_where_symmetry_allows_them": {"Raman": "2Ag + Bg", "infrared": "Au + 2Bu"}}, "structure": {"cell": {"a": 7.538, "b": 4.272, "c": 5.968, "beta": 90.81}, "sites": [["Te", "2a", 0, 0, 0], ["Te", "4i", 0.3119, 0, 0.3381]], "relaxed_in": "r²SCAN+rVV10", "starting_structure": "a calculated one from the Materials Project"}, "ground_state": {"method": "r²SCAN+rVV10", "program": "dft", "energy_above_hull_meV_per_atom": 58, "magnetic_order": "none"}, "notes_on_the_results": {"notes": ["In r²SCAN+rVV10 the crystal has no gap, so any laser would be in resonance.", "An imaginary frequency means that in r²SCAN+rVV10 the crystal would distort along that vibration. Moving the atoms along the vibration at 103i cm⁻¹ would lower the space group to P-1.", "An imaginary mode, Bu at 86i cm⁻¹, isn't Raman-active, and so isn't among the lines.", "Its harmonic spectrum, by frozen waves, has a mode of 97i cm⁻¹ at Γ, so the crystal may distort at 0 K, and all of this is for the undistorted structure.", "The remaining notes are on the crystal's structure and ground state.", "The crystal lies 58 meV per atom above another structure of this formula, a measured one (COD 9008580) in space group P3_221, whose strongest bonds, judged by their lengths, form chains.", "Spin–orbit coupling takes the ground state's density of states at the Fermi level from 0.16 to 0.20 per eV per atom."]}, "run_times": {"this_property": ["r²SCAN+rVV10 finite-difference Γ-point phonons with their ground state (3 atoms, 2,160 k-points): 2.7 min on 16 vCPUs (AMD EPYC)."]}}